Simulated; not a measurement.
{"formula": "SrGa4O7", "space_group": "C2/c", "property": "barrier to an ion's migration", "of": {"ion": "Sr", "charge": 2, "mechanism": "vacancy", "path": "the easiest"}, "method": {"name": "HSE06 in a supercell, on paths from nudged elastic bands in the learned potential PET-MAD", "program": "The DFT code, with UPET 0.3.1 and ASE 3.30 for the paths"}, "notes": ["The barrier is the least energy, above the lowest form of one isolated vacancy, at which the hops that were found join into an endless path. The energy to make the vacancy, its binding to other defects, and zero-point motion are left out.", "The supercell has 48 atoms and repeats every 8.9 Å, with the crystal's lattice held. The vacancy is made by removing Sr²⁺, against a uniform background charge, so no polaron goes with it. The lattice is r²SCAN's, and HSE06's own could give another barrier. The potential has no notion of charge, so its own energies may be those of another charge.", "The potential's own values and the size corrections come from structures that the learned potential PET-MAD relaxed and DFT didn't. The potential was trained on r²SCAN, and has no notion of charge.", "Each energy has its own size correction, for the strain between the defect and its periodic copies, which the potential finds in a cell of 288 atoms. By a sum over point charges, the charge's interaction with its copies makes the barrier too high by about 1.4 eV divided by the static permittivity, which wasn't calculated.", "HSE06 samples the supercell's whole zone with one special k-point.", "The search follows a limited number of forms and hops, and can miss a lower path.", "Fixed settings of the search for hops, unless a run says otherwise: BFGS relaxes the defect's forms to 0.015 eV/Å or for 150 steps, whichever comes first. A band starts with 5 to 9 images between its ends, and has springs of 1 eV/Å² and the improved tangent. FIRE moves it to 0.3 eV/Å or for 25 steps, and then, with its top image climbing and looser limits for the others, to 0.04 eV/Å or for 80 steps. A band that passes a resting place is split there. A top image that hasn't settled is then moved on its own, by BFGS. A hop is given up if its ends relax to other places, if over 0.12 eV/Å is left on its top image, or if an atom jumps over 2.2 Å between images. In a larger cell BFGS relaxes each form and saddle to 0.01 eV/Å or for 110 steps, with a saddle kept from moving along its band. Any band still running 120 minutes into the search is stopped, and so is any relaxation at 180 minutes.", "Fixed settings of DFT's correction of a hop: it takes up to 10 quasi-Newton steps, which start from the potential's force constants and move no atom over 0.2 Å. They end once the next is predicted to change the energy by under 0.02 eV, or 0.06 after the last that is allowed, and that change is added. A saddle whose first forces reach 0.15 eV/Å (rms) is also tested by a step off it, if any step is left. HSE06 takes its own such steps after the semilocal functional's, from that one's geometry and force constants wherever it has settled the cell.", "The remaining notes are on the crystal's structure and ground state.", "The gap in r²SCAN is typically 20 to 30% too narrow, by our tests."], "caution": "Some of these results are doubtful; see the notes after them.", "values": {"barrier_eV": 3.49, "path_crosses_the_crystal": "along c", "hops_calculated_in_DFT": [{"between": "two Sr sites", "length_Å": 4.47, "direction": "in the bc plane", "saddle_above_the_lowest_form_eV": 3.49}], "neighbours_of_the_moving_ion": {"at_the_limiting_saddle": "4 O at 2.31 to 2.58 Å and 4 Ga at 2.89 to 3.19 Å", "nearest_other_atom_there": "O at 3.19 Å", "nearest_O_there_had_they_not_moved": "1.56 to 2.88 Å", "nearest_O_when_it_is_on_its_lattice_site": "5 at 2.49 to 2.57 Å"}, "size_correction_in_the_barrier_eV": 0.25, "by_the_learned_potential_alone": {"barrier_eV": 3.19, "energies_along_the_limiting_hop_without_size_correction_eV": [0.01, 0.35, 1.15, 1.98, 2.65, 2.94, 2.6, 1.94, 1.11, 0.33, 0.0], "limiting_hop_bows_by_Å": 0.2}}, "structure": {"cell": {"a": 13.488, "b": 9.215, "c": 5.713, "beta": 105.82}, "sites": [["Sr", "4e", 0, 0.1867, 0.25], ["Ga", "8f", 0.1195, 0.4396, 0.7596], ["Ga", "8f", 0.1684, 0.0881, 0.797], ["O", "4e", 0, 0.4651, 0.25], ["O", "8f", 0.1162, 0.0455, 0.0528], ["O", "8f", 0.1205, 0.2576, 0.6466], ["O", "8f", 0.1887, 0.4375, 0.0947]], "relaxed_in": "r²SCAN", "starting_structure": "a measured one from the Crystallography Open Database"}, "ground_state": {"method": "r²SCAN", "program": "dft", "energy_above_hull_meV_per_atom": 4, "magnetic_order": "none"}, "notes_on_the_results": {"notes": ["For comparison, r²SCAN by the DFT code puts the limiting saddle 3.44 eV above the same form of the vacancy, with the same correction for the cell's size, where HSE06 has 3.49.", "On the vacancy as r²SCAN had relaxed it, HSE06 found forces of 0.07 eV/Å (rms), so small that the gain from relaxing was only estimated. On the saddle as r²SCAN had relaxed it, HSE06 found forces of 0.09 eV/Å (rms), and took 1 step, which moved atoms by up to 0.05 Å.", "The potential's own barrier is rough, as any over 3 eV is, since a potential learns few cells that are so squeezed.", "In the supercell the potential has 2.94 eV for the saddle that limits its own easiest path, and on the same structures, with no atom moved, a second potential, PET-OMat, has 2.65 eV."]}, "run_times": {"this_property": ["HSE06 single point, 4 runs: from 12 s (24 atoms, 9 k-points) to 27 s (47 atoms, 1 k-point, charged cell) on 16 vCPUs, summing to 85 s.", "r²SCAN single point, 8 runs: from 6 s (24 atoms, 9 k-points) to 12 s (47 atoms, 1 k-point, charged cell) on 4 vCPUs (AMD EPYC), summing to 78 s.", "The learned potential PET-MAD, relaxations and nudged elastic bands for a vacancy's hops (47 atoms, at least 2 paths, minima and saddles relaxed again with 287 atoms): 3.4 min on 16 vCPUs (AMD EPYC).", "The learned potential PET-MAD, finite-difference Hessian to precondition DFT's steps, 2 runs (47 atoms): 49 to 55 s each on 4 vCPUs (AMD EPYC).", "Together these used 89 vCPU-minutes."]}}